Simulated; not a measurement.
{"formula": "KTl4Np3O12", "space_group": "I4/mmm", "property": "altermagnetism and spin splitting", "method": {"name": "r²SCAN+U (U = 1 eV on Np)", "program": "dft", "known_error": "Its classing of a given order agreed with a second analysis for all 137 antiferromagnets in our tests, and r²SCAN overstated the largest splitting by 40% in the one metal that we set against photoemission (Yang et al., arXiv:2405.12575)."}, "notes": ["These values belong to the calculated collinear order, which may well not be the real one, and another order would have others.", "The remaining notes are on the crystal's structure and ground state.", "The moments on neptunium are the spins alone, without the orbital moment, which opposes the spin and is usually as large or larger. The real moments on neptunium, and their order, may be quite different, or they may vanish.", "With spin–orbit coupling a gap in r²SCAN+U is usually too narrow, so it needn't be nearer the real one than the gap without.", "r²SCAN+U can choose the wrong magnetic order, or give one to a crystal that really has none.", "With a U, an order of the f orbitals can distort a crystal far more than it really does."], "structure": {"cell": {"a": 8.769, "c": 8.759}, "sites": [["K", "2a", 0, 0, 0], ["Tl", "8f", 0.25, 0.25, 0.25], ["Np", "2b", 0, 0, 0.5], ["Np", "4c", 0, 0.5, 0], ["O", "4d", 0, 0.5, 0.25], ["O", "4e", 0, 0, 0.2897], ["O", "8i", 0.2898, 0, 0], ["O", "8j", 0.2577, 0.5, 0]], "relaxed_in": "r²SCAN+U (U = 1 eV on Np)", "starting_structure": "a calculated one from the Alexandria database"}, "values": {"is_altermagnet": true, "largest_spin_moment_within_a_sphere_μB": 0.89, "wave_type": "d", "mean_splitting_in_the_top_1_eV_of_filled_states_eV": 0.024, "mean_splitting_in_the_bottom_1_eV_of_empty_states_eV": 0.018, "largest_splitting_in_those_filled_states_eV": 0.147, "is_clearly_below_other_sorts_of_order": false, "best_other_order_less_best_altermagnet_meV_per_magnetic_atom": 0.0}, "ground_state": {"method": "r²SCAN+U", "program": "dft", "energy_above_hull_meV_per_atom": 40, "magnetic_order": "antiferromagnetic"}, "notes_on_the_results": {"notes": ["In the calculated order, spins are opposed in all of the Np2–Np2 pairs at 4.38 Å and in all at 6.20 Å. An element's sites are numbered as they come in the structure. The real crystal's pattern can be another.", "It is an altermagnet, of d-wave type. No translation or inversion takes one spin's atoms to the other's, but a fourfold rotation does. So the two spins' bands are split, with a sign that changes across two surfaces through Γ. Of the orders that were searched, the best that isn't an altermagnet lies within 0.5 meV per magnetic atom of it, which is too close to rank. That compares the best order of each sort on the structure and k-points of the search's rougher runs, and so leaves out what each gains by relaxing. An order that alternates from cell to cell is no altermagnet. For each of the 3 distinct ways to double the cell, the one that is most like this order was also run, with no atom moved from this order's own relaxed structure. The lowest of those, which alternates across the (100) planes, lies within 0.5 meV per magnetic atom of it, which is too close to rank. The energy that is given for the best other order counts the lowest of the doubled cells too.", "The splittings leave out spin–orbit coupling, and are between each band and the same band of the other spin at its k-point. A mean splitting is over a mesh of 251 k-points that is skewed to keep off the planes where symmetry allows no splitting. The largest splitting found in the top 1 eV of the filled states is 0.15 eV, between −0.68 and −0.53 eV from the valence top, at the zone-boundary point k = (0.5, 0, 0.5). Bands are paired in order of energy, which understates a splitting where they cross. Here k is in the reciprocal axes of the conventional cell.", "Its class and wave type belong to the distorted crystal, and can be others in space group Im-3m, with which the relaxation began.", "The remaining notes are on the crystal's structure and ground state.", "The crystal's relaxation began in space group Im-3m with 20 atoms in the primitive cell, and didn't keep that symmetry."]}, "run_times": {"this_property": ["r²SCAN+U single point with band energies (20 atoms, 5×5×5 k-mesh, bands at 125 k-points, spin-polarised): 86 s on 16 vCPUs (Intel Xeon).", "r²SCAN+U single point (20 atoms, 4×4×4 k-mesh, spin-polarised): 1.8 min on 4 vCPUs (Intel Xeon).", "r²SCAN+U single point, 3 runs (40 atoms, 32 k-points, spin-polarised): 37 s to 2.0 min each on 16 vCPUs, summing to 3.8 min.", "Together these used 91 vCPU-minutes."]}}